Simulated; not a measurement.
{"formula": "TiPt3", "space_group": "P6_3/mmc", "property": "Seebeck coefficient against doping and temperature", "of": {"carriers": "holes"}, "method": {"name": "Boltzmann equation at a constant relaxation time, on HSE06's bands with spin–orbit coupling, as our own script fitted them to its levels and r²SCAN's", "program": "The DFT code and BoltzTraP2 26.3.1", "known_error": "In our tests on five undoped semimetals at 300 K, it had the wrong sign in two, and missed the measured coefficients by 8 to 79 μV/K, while it gave another, Fe₂VAl, a false gap of about 1 eV. In later tests with the DFT code on ScAs and WSi₂, whose bands overlap by over 1 eV, it had the right signs, and missed their small coefficients by up to 7 μV/K. Our only test on a doped crystal whose bands overlap by over 0.1 eV in r²SCAN was Cu₃SbSe₄, which is really a semiconductor, and there it missed measured coefficients by up to 370 μV/K."}, "notes": ["BoltzTraP2 interpolated the bands from 515 k-points that symmetry leaves distinct, and misses further points near the edges by about 3 meV.", "Each mass is that of one parabolic band with as many holes and the same conductivity or Seebeck coefficient. Those are of the holes alone, and count the undoped crystal's own among them.", "The values without an axis are for grains of all orientations side by side.", "While one sign of carrier conducts, the coefficient depends on how the relaxation time changes with energy, and not on its length. The second set of values has scattering in proportion to the density of states, which in doped crystals missed measurements by more, nearly always falling short, and sometimes had the wrong sign. Among undoped semimetals it had the measured sign in CoSi, NbP, NbAs, TaAs and ScAs, but on r²SCAN's bands not in Fe₂VAl.", "Doping only moves the Fermi level in the static crystal's bands, which is crude at 10²¹ per cm³. Phonon drag and polarons are left out, and whether the crystal can be so doped or so heated isn't calculated."], "caution": "Some of these results are doubtful; see the notes after them.", "values": {"net_doping_per_cm3": [1e+18, 1e+19, 1e+20, 1e+21], "seebeck_coefficient_microvolt_per_K": {"300 K": [-1, -1, -2, 53], "600 K": [1, 1, 7, 74], "900 K": [18, 18, 25, 83]}, "seebeck_coefficient_with_scattering_by_density_of_states_microvolt_per_K": {"300 K": [42, 41, 35, -81], "600 K": [36, 35, 26, -57], "900 K": [25, 25, 20, -24]}, "seebeck_coefficient_by_axis_microvolt_per_K": {"a": {"300 K": [27, 27, 24, 53], "600 K": [49, 49, 53, 86], "900 K": [71, 72, 78, 110]}, "c": {"300 K": [-24, -24, -27, 54], "600 K": [-43, -43, -41, 48], "900 K": [-36, -36, -31, 36]}}, "conductivity_over_relaxation_time_1e18_per_ohm_m_s": {"300 K": [32, 32, 32, 40], "600 K": [34, 34, 34, 44], "900 K": [39, 39, 39, 49]}, "conductivity_over_relaxation_time_by_axis_1e18_per_ohm_m_s": {"a": {"300 K": [22, 22, 24, 44], "600 K": [24, 24, 25, 45], "900 K": [29, 29, 31, 46]}, "c": {"300 K": [54, 54, 50, 32], "600 K": [53, 53, 50, 42], "900 K": [58, 58, 57, 54]}}, "undoped_seebeck_coefficient_microvolt_per_K": {"300 K": -1, "600 K": 1, "900 K": 18}, "undoped_seebeck_coefficient_with_scattering_by_density_of_states_microvolt_per_K": {"300 K": 42, "600 K": 36, "900 K": 25}, "undoped_seebeck_coefficient_by_axis_microvolt_per_K": {"a": {"300 K": 27, "600 K": 49, "900 K": 71}, "c": {"300 K": -24, "600 K": -43, "900 K": -36}}, "undoped_conductivity_over_relaxation_time_1e18_per_ohm_m_s": {"300 K": 32, "600 K": 34, "900 K": 39}, "undoped_conductivity_over_relaxation_time_by_axis_1e18_per_ohm_m_s": {"a": {"300 K": 22, "600 K": 24, "900 K": 29}, "c": {"300 K": 54, "600 K": 53, "900 K": 58}}, "undoped_carriers_of_each_sign_per_cm3": {"300 K": 1.9e+20, "600 K": 2.7e+20, "900 K": 4.4e+20}, "fermi_level_below_the_valence_band_top_eV": {"300 K": [0.26, 0.26, 0.28, 0.45], "600 K": [0.27, 0.28, 0.29, 0.42], "900 K": [0.28, 0.28, 0.29, 0.39]}, "conductivity_mass_in_electron_masses": {"300 K": [0.23, 0.24, 0.25, 0.7], "600 K": [0.32, 0.32, 0.34, 0.67], "900 K": [0.48, 0.48, 0.5, 0.72]}, "seebeck_mass_in_electron_masses": {"300 K": [0.41, 0.41, 0.34, 1.8], "600 K": [0.5, 0.5, 0.51, 1.5], "900 K": [0.89, 0.89, 0.93, 1.6]}, "highest_power_factor_over_relaxation_time_1e10_W_per_m_K2_s": {"300 K": 11, "600 K": 24, "900 K": 33}, "doping_at_that_power_factor_per_cm3": {"300 K": 1e+21, "600 K": 1e+21, "900 K": 1e+21}, "seebeck_coefficient_at_that_power_factor_microvolt_per_K": {"300 K": 53, "600 K": 74, "900 K": 83}, "overlap_of_these_bands_eV": 0.35}, "structure": {"cell": {"a": 5.552, "c": 9.034}, "sites": [["Ti", "2a", 0, 0, 0], ["Ti", "2c", "1/3", "2/3", 0.25], ["Pt", "6g", 0.5, 0, 0], ["Pt", "6h", 0.8332, 0.6664, 0.25]], "relaxed_in": "r²SCAN", "starting_structure": "a calculated one from the Materials Project"}, "ground_state": {"method": "r²SCAN", "program": "dft", "energy_above_hull_meV_per_atom": 0, "magnetic_order": "none"}, "notes_on_the_results": {"notes": ["The bands are r²SCAN's, corrected by a fit to HSE06's own levels at 60 k-points. Near the edges the fit misses a point that is left out of it by about 20 meV, on average.", "The bands have an overlap of 0.35 eV, against an overlap of 0.37 eV in r²SCAN with spin–orbit coupling. A narrow gap or an overlap can change much with the method, and these results with it. HSE06 was made self-consistent on a thin k-mesh, which can widen a narrow gap by about 0.05 eV.", "Within 0.3 eV of their top, the valence bands have maxima at a point near k = (0, 0, 0.17) (2 valleys) and at a point near k = (0.12, 0, 0) (one valley, 0.13 eV lower). Here k is in the reciprocal axes of the conventional cell. Near the valence band's top the fit misses one of HSE06's own levels by 41 meV, so a valley there may be only the fit's, and the holes' masses and coefficients may be well off. Near the conduction band's bottom the fit misses one of HSE06's own levels by 47 meV. Valleys with a barrier of under 15 meV between them count as one.", "If the real crystal has a gap, even HSE06 may leave it too narrow or closed, since the structure was relaxed without one, which can move the bonds that set it.", "The undoped crystal's own electrons and holes change the coefficient by 10 μV/K or more up to 10²⁰ per cm³ at 300 K, up to 10²⁰ at 600 K and up to 10²¹ at 900 K, and the second set's often at heavier doping and lower temperature too. Those values, of which some even have their sign reversed, hang on the overlap, and on giving electrons and holes the same relaxation time.", "The undoped values hang on the overlap, and the coefficient above all on the assumption that electrons and holes have the same relaxation time. At 300 K the two sets disagree even in its sign, so the bands alone don't settle it.", "The highest power factor is sought among the dopings of 10¹⁷ to 10²¹ per cm³ that give the coefficient the carriers' own sign, and leave the Fermi level within 0.5 eV of the overlap. At 300, 600 and 900 K it is still rising at one of those limits. At 300, 600 and 900 K its coefficient is under 100 μV/K in size, so the carriers' own conduction of heat would leave a poor thermoelectric."]}, "run_times": {"this_property": ["r²SCAN+SOC single point with band energies, 17 runs (16 atoms, 320 k-points): from 21 s (bands at 6 k-points) to 70 s (bands at 16 k-points) on 16 vCPUs, summing to 13 min.", "Gaussian-process model of a hybrid's correction to the bands, 5 runs: 3 to 5 s each on 4 vCPUs (AMD EPYC), summing to 19 s.", "HSE06+SOC single point with band energies, 9 runs (16 atoms, 18 k-points, bands at 6 k-points, light settings): 67 s to 3.8 min each on 32 vCPUs, summing to 19 min.", "BoltzTraP2, band interpolation and Boltzmann transport (16 atoms, 25 bands, 515 irreducible k-points): 17 s on 4 vCPUs (AMD EPYC).", "BoltzTraP2, band interpolation and search for valleys (16 atoms, 25 bands, 515 irreducible k-points): 12 s on 4 vCPUs (AMD EPYC).", "Together these used 13 vCPU-hours."]}}